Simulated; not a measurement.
{"formula": "KCuCoBr5", "space_group": "C2/c", "property": "electric field gradients and quadrupole couplings", "method": {"name": "r²SCAN+U+rVV10 (U = 2.3 eV on Co)", "program": "dft", "known_error": "In our tests on 74 crystals, none a known magnet or with a U, 83 quadrupole couplings lay typically 10% from the measured ones, but small ones can be far off, and in four salts with nearly degenerate d orbitals Fe's Mössbauer splittings were mostly 1.6 to 3 times too large."}, "notes": ["The gradients are for atoms at rest. Vzz is the tensor's principal value of largest size. A coupling is the size of eQVzz/h, for the isotope's tabulated quadrupole moment Q (Stone, IAEA, INDC(NDS)-0833, 2021). A site's number counts its element's sites in the structure's order.", "The remaining notes are on the crystal's structure and ground state.", "r²SCAN binds monovalent Cu in halides too weakly against divalent Cu and the metal, by 0.3 to 0.5 eV for each Cu atom in our tests against measurement. So it makes the real CuCl, CuBr and CuI unstable, and halides with less Cu too stable.", "r²SCAN+U+rVV10 can choose the wrong magnetic order, or give one to a crystal that really has none."], "caution": "The crystal's structure or ground state is in some doubt; see the notes after the results.", "values": {"sites": {"K": {"Vzz_1e21_V_per_m2": 0.94, "asymmetry": 0.18, "isotope": "39K", "quadrupole_coupling_size_MHz": 1.37, "highest_NQR_line_MHz": 0.69}, "Cu": {"Vzz_1e21_V_per_m2": -11.3, "asymmetry": 0.13, "Vzz_axis": "at 87° to its shortest bond (to Br)", "isotope": "63Cu", "quadrupole_coupling_size_MHz": 60.3, "highest_NQR_line_MHz": 30.2}, "Co": {"Vzz_1e21_V_per_m2": -2.12, "asymmetry": 0.57, "isotope": "59Co", "quadrupole_coupling_size_MHz": 21.5, "highest_NQR_line_MHz": 4.46}, "Br1": {"Vzz_1e21_V_per_m2": 40.6, "asymmetry": 0.45, "isotope": "79Br", "quadrupole_coupling_size_MHz": 303, "highest_NQR_line_MHz": 157}, "Br2": {"Vzz_1e21_V_per_m2": 27.0, "asymmetry": 0.76, "isotope": "79Br", "quadrupole_coupling_size_MHz": 202, "highest_NQR_line_MHz": 110}, "Br3": {"Vzz_1e21_V_per_m2": 20.2, "asymmetry": 0.29, "isotope": "79Br", "quadrupole_coupling_size_MHz": 151, "highest_NQR_line_MHz": 76.6}}}, "structure": {"cell": {"a": 9.255, "b": 11.631, "c": 8.98, "beta": 109.11}, "sites": [["K", "4e", 0, 0.3622, 0.25], ["Cu", "4a", 0, 0, 0], ["Co", "4e", 0, 0.6999, 0.25], ["Br", "4e", 0, 0.0767, 0.25], ["Br", "8f", 0.1274, 0.1809, 0.6093], ["Br", "8f", 0.176, 0.4131, 0.9518]], "relaxed_in": "r²SCAN+U+rVV10 (U = 2.3 eV on Co)", "starting_structure": "a calculated one from the Alexandria database"}, "ground_state": {"method": "r²SCAN+U+rVV10", "program": "dft", "energy_above_hull_meV_per_atom": 44, "magnetic_order": "antiferromagnetic"}, "notes_on_the_results": {"notes": ["Among the atoms of Cu, Vzz lies along 2 different directions.", "By Löwdin's projections, Cu's d orbitals hold 9.52 electrons, and dxy + dx²−y² − (dxz + dyz)/2 − dz² is −0.42, with z along the axis of Vzz. These counts move charge from anions to cations, so they compare only between sites with like neighbours, and to about 0.03 electron. A positive imbalance makes Vzz more positive, but uneven p orbitals, which aren't counted, often outweigh it.", "The gradients are those of the magnetic state, whose order, uneven filling of the orbitals or slight distortion can give a site a gradient or an asymmetry that the structure's symmetry forbids. Where it makes a site's atoms differ, the largest is given. Vzz runs from +24.8 to +27.0 at Br2. An NQR line leaves out the hyperfine field of that order, which would split it.", "The remaining notes are on the crystal's structure and ground state.", "In its magnetic order, a distortion shifts atoms by up to 0.09 Å, which is averaged out in the structure that is given.", "The electrons with a U may settle in several states, and this is the lowest that a search found in this cell.", "The crystal has moments on Cu, which has no U, and in our tests on such compounds the gap in r²SCAN+U+rVV10 was typically a third of HSE06's."]}, "run_times": {"this_property": ["r²SCAN+U+rVV10 single point with electric field gradients (32 atoms, 60 k-points, spin-polarised): 4.4 min on 16 vCPUs (Intel Xeon).", "r²SCAN+U+rVV10 single point (32 atoms, 60 k-points, spin-polarised): 6.2 min on 16 vCPUs (Intel Xeon).", "Together these used 2.8 vCPU-hours."]}}